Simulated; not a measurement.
{"formula": "Sr6HfO8", "space_group": "Fm-3m", "property": "vacancy", "of": {"defect": "Sr vacancy", "charge": 0}, "method": {"name": "r²SCAN supercell, relaxed in a fixed cell", "program": "dft", "known_error": "In 25 pure metals the vacancy's energy was 0.3 eV from the measured one on average and up to 1.1 eV off, and five vacancies other than O's in compounds with a gap were 0.2 to 1.1 eV too low; no alloy or metallic compound was checked, and of magnetic compounds only two oxides, whose O vacancies were 0.3 and 0.9 eV too high."}, "notes": ["It is in a supercell of 60 atoms that repeats every 10.1 Å.", "In the compound the chemical potential of Sr is at most its element's, and wherever it is lower, the vacancy costs less by as much.", "Only the neutral defect was calculated, though in a crystal with a gap a charged one may cost less.", "The values leave out spin–orbit coupling.", "The remaining notes are on the crystal's structure and ground state.", "The gap in r²SCAN is typically 20 to 30% too narrow, by our tests."], "caution": "Some of these results are doubtful; see the notes after them.", "values": {"formation_energy_with_its_atom_put_in_its_element_eV": 8.54, "the_same_with_no_atom_moved_eV": 9.34, "element_as": "fcc Sr (space group Fm-3m, ferromagnetic in r²SCAN, unlike the real metal; the moments lower that metal by about 8 meV per Sr atom)", "change_of_net_moment_muB": 2.0}, "structure": {"cell": {"a": 10.132}, "sites": [["Sr", "24d", 0, 0.25, 0.25], ["Hf", "4a", 0, 0, 0], ["O", "8c", 0.25, 0.25, 0.25], ["O", "24e", 0.2098, 0, 0]], "relaxed_in": "r²SCAN", "starting_structure": "a calculated one, made by putting other elements into a structure from the Materials Project or the Crystallography Open Database and relaxing it with the learned potential PET-OMat"}, "ground_state": {"method": "r²SCAN", "program": "dft", "energy_above_hull_meV_per_atom": 24, "magnetic_order": "none"}, "notes_on_the_results": {"notes": ["Relaxing moves the nearest atoms: 6 O by 0.17 Å outwards.", "The crystal's gap in r²SCAN is 4.14 eV, and the vacancy leaves 2.0 empty states about 0.1 eV above the valence band.", "Many real oxides, nitrides and halides trap a hole on one or two anions beside a cation's vacancy, and a functional without exact exchange tends to spread it. So such a vacancy's empty levels may lie much deeper in the gap, and nothing here shows that it is a shallow acceptor.", "A learned potential (PET-OMat) gave DFT its first guess, and found no other low minimum by pushing the atoms around this vacancy. Two further starting structures for DFT had a new bond between two of the vacancy's anions. Those gave no clearly lower form. Also relaxed: the same site from a starting structure with bonded anions, 0.32 eV higher (its largest move is O's 0.79 Å and its shortest new contact is O–O at 1.52 Å); the same site from a starting structure with bonded anions, 0.42 eV higher (its largest move is O's 2.72 Å and its shortest new contact is O–O at 1.47 Å)."]}, "run_times": {"this_property": ["The learned potential PET-OMat, relaxations of a supercell with a vacancy (59 atoms, 1 defect position): 48 s on 16 vCPUs (AMD EPYC).", "r²SCAN relaxation in a fixed cell, 5 runs (2×2×2 k-mesh): from 25 s (59 atoms, 4 steps) to 70 s (59 atoms, 14 steps) on 16 vCPUs (AMD EPYC), summing to 3.7 min.", "r²SCAN single point, 10 runs (59 atoms, spin-polarised): from 33 s to 82 s (both of those: 2×2×2 k-mesh) on 16 vCPUs (AMD EPYC), summing to 8.0 min.", "r²SCAN single point, 2 runs (15 atoms): 9 s (32 k-points) and 11 s (108 k-points) on 4 vCPUs (AMD EPYC).", "Together these used 3.3 vCPU-hours.", "Its runs, timed or not, include those on the perfect crystal, but not any shared ones behind its element's energy."]}}